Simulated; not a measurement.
{"formula": "PtSiP", "space_group": "P2_1", "property": "spin–orbit splittings at the band edges", "method": {"name": "r²SCAN with spin–orbit coupling", "program": "dft", "known_error": "In our tests on 11 semiconductors with no atom heavier than tellurium, r²SCAN's split-off energies were typically 5% under the measured ones (in Carrier and Wei, arXiv:cond-mat/0403409), while its gaps are usually too narrow, and its spin splittings have had only one test against measurement (Sakano et al., arXiv:1205.3005)."}, "notes": ["The bands, and so the gap, were made self-consistent with spin–orbit coupling, with no atom moved.", "Coordinates of k are in the reciprocal axes of the conventional cell."], "caution": "The crystal's structure or ground state is in some doubt; see the notes after the results.", "structure": {"cell": {"a": 5.906, "b": 5.948, "c": 6.013, "beta": 113.26}, "sites": [["Pt", "2a", 0.2272, 0, 0.4615], ["Pt", "2a", 0.2355, 0.5007, 0.9592], ["Si", "2a", 0.1659, 0.875, 0.0603], ["Si", "2a", 0.3397, 0.3766, 0.381], ["P", "2a", 0.1671, 0.6203, 0.56], ["P", "2a", 0.3393, 0.119, 0.8779]], "relaxed_in": "r²SCAN", "starting_structure": "a calculated one from the Alexandria database"}, "values": {"r²SCAN_gap_without_the_coupling_eV": 0.2, "r²SCAN_gap_with_the_coupling_eV": 0.19, "valence_top_at": "near k = (0.45, 0.47, −0.54)", "conduction_bottom_at": "near k = (0.04, 0, 0.21)", "valence_spin_splitting_meV": 41, "conduction_spin_splitting_meV": 80}, "ground_state": {"method": "r²SCAN", "program": "dft", "energy_above_hull_meV_per_atom": 43, "magnetic_order": "none"}, "notes_on_the_results": {"notes": ["Without the coupling, neither edge is a threefold level that lies clear of the other bands, so no split-off energy is given.", "Spins at the valence edge: the band's two branches lie 41 meV apart. The edge lies 0.096 Å⁻¹ from the zone-boundary point k = (0.5, 0.5, −0.5), where time reversal makes them meet, and 27 meV higher than the band there. Near that point they part by 2αk, with α of 1.05 eV Å along [0 1 0] and next to nothing across it. But the edge lies in a direction in which they part far less, so it has been moved by something else, and no linear coefficient describes it.", "Spins at the conduction edge: the band's two branches lie 80 meV apart, with their spins roughly along [1 0 0]. The edge is a valley away from the k-points at which time reversal makes them meet, so it has no linear coefficient. Of such points the band comes nearest to the edge at Γ, 209 meV higher, near which its branches part by 2αk, with α of 0.13 eV Å roughly along [2 0 3] and next to nothing across it.", "The remaining notes are on the crystal's structure and ground state.", "Another structure of this formula, one built by analogy with a form of PtSiSb, in space group Pbca, lies 8 meV per atom below the crystal.", "In r²SCAN, a gap as narrow as this crystal's is often half the real one, or less."]}, "run_times": {"this_property": ["r²SCAN+SOC single point with band energies (12 atoms, 72 k-points, with a search for the band edges over many further k-points): 74 s on 16 vCPUs (Intel Xeon)."]}}